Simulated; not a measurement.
{"formula": "Mg2Rh3Ga", "space_group": "P-3m1", "property": "optical response and colour of a metal", "method": {"name": "r²SCAN", "program": "dft", "known_error": "In our tests on 21 metals, its reflectance near 633 nm missed the measured one by 4 percentage points in the median, but by 19 to 28 in copper, TiN and AuAl₂, and in an earlier test by 38 in VN."}, "notes": ["The spectrum is that of independent particles, without local fields or spin–orbit coupling. The free electrons' damping isn't calculated, but taken as 0.1 eV. The transitions between bands are smeared by 0.1 eV, and their lifetimes, which would smooth peaks and dips, are left out.", "A reflectance is a flat surface's at normal incidence, and the colour is that of its mirror reflection in daylight. They and ε are means over polarisations. The film is free-standing and has that mean ε, and the sunlight is AM1.5G. The sphere is far smaller than the wavelength, and a value for a range is a mean over photon energy.", "The lowest plasmon is taken as the first energy at which ε₁ rises through zero with an ε₂ under 2, or under 5 if that zero is sharp. The strongest peak of energy loss can lie far higher. Over 8 eV ε₁ often grazes zero, so the plasmon can be many eV wide, and another zero could have counted. Its energy hasn't been tested against measurement."], "structure": {"cell": {"a": 4.312, "c": 5.268}, "sites": [["Mg", "2d", "1/3", "2/3", 0.1609], ["Rh", "1a", 0, 0, 0], ["Rh", "2d", "1/3", "2/3", 0.6559], ["Ga", "1b", 0, 0, 0.5]], "relaxed_in": "r²SCAN", "starting_structure": "a guess, made by putting other elements into another crystal's structure, and relaxing or resizing it with learned potentials"}, "values": {"unscreened_plasma_energy_of_free_electrons_eV": 6.17, "least_unscreened_plasma_energy_over_polarisations_eV": 5.78, "polarisation_of_plasmon_and_onset": "none, as they are those of the mean ε", "lowest_plasmon_eV": 17.39, "interband_onset_eV": null, "reflectance_percent": {"450 nm": 51, "550 nm": 51, "633 nm": 53, "650 nm": 53}, "permittivity_at_633_nm": {"ε1": -3.0, "ε2": 15}, "interband_ε2": {"0.5 eV": 34, "0.75 eV": 22, "1 eV": 15, "1.25 eV": 13, "1.5 eV": 12, "2 eV": 14, "3 eV": 10, "5 eV": 5.4}, "plasmonic_quality_−ε1/ε2_at_633_nm": 0.2, "colour_CIELAB": {"L*": 77, "a*": 2, "b*": 1, "C*": 2}, "sunlight_absorbed_by_an_opaque_piece_percent": 38, "daylight_through_a_10_nm_film_percent": 32, "width_of_hyperbolic_range_eV": 0.0, "absorption_of_a_small_sphere_in_water_um2_per_um3": {"400 to 700 nm": 21, "700 to 1350 nm": 7.6}, "mean_interband_ε2_from_800_to_2500_nm": 17}, "ground_state": {"method": "r²SCAN", "program": "dft", "energy_above_hull_meV_per_atom": 0, "magnetic_order": "none"}, "notes_on_the_results": {"notes": ["The free electrons' plasma energy is 6.17 eV (6.4 across c and 5.8 along c). The mean ε₁ first rises through zero at 4.48 eV, but with an ε₂ of 4.8 that is too damped to count as a plasmon. With such a loss a zero counts only if its width is under a fifth of its energy, and this one's width is 2.74 eV. The lowest zero that is sharp, or has little loss, is the plasmon at 17.39 eV.", "Up to 8 eV, the mean ε₂ of the transitions between bands has local peaks of 14 at 1.9 eV and 7.6 at 5.4 eV. It is already over 1 at 0.3 eV, the lowest energy that is looked at, so no onset is given. A clear window, in which it stays under 1 just above the plasmon, is looked for only where the plasmon lies under 5 eV.", "At 633 nm, depending on the polarisation, it reflects 52% across c and 55% along c, a contrast of 3 points.", "Between 0.5 and 5 eV, a small sphere of it in water absorbs with its most prominent peak at 4.25 eV, where its cross-section for each volume is 67 μm² per μm³ and ε is −0.71 + 5.3i. The sphere's plasmon needs ε₁ near −3.5 and a small ε₂.", "From 6.18 eV to 6.44 eV, ε₁ is negative for one polarisation and positive for another, and that is the widest of several such stretches. But to count as hyperbolic it has to be larger in size than ε₂ in both, and no such range is 0.05 eV wide. Within that stretch it comes nearest at 6.25 eV, where ε is 0.18 + 4.5i across c and −0.18 + 4.5i along c."]}, "run_times": {"this_property": ["r²SCAN single point with independent-particle optics (6 atoms, 800 k-points, 85 bands, k·p interpolation between the k-points): 59 s on 4 vCPUs (AMD EPYC)."]}}